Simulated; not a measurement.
{"formula": "AsTeSe", "space_group": "C2/m", "property": "Seebeck coefficient against doping and temperature", "of": {"carriers": "electrons"}, "method": {"name": "Boltzmann equation at a constant relaxation time, on HSE06's bands with spin–orbit coupling, as our own script fitted them to its levels and r²SCAN's", "program": "The DFT code and BoltzTraP2 26.3.1", "known_error": "In our tests on 16 doped crystals with gaps under 1 eV in r²SCAN, it missed 66 measured coefficients by 20 μV/K in the median, and nine in ten by under 70."}, "notes": ["The undoped values hang on the gap, and the coefficient above all on the assumption that electrons and holes have the same relaxation time. At 300 K they hold only for a perfect crystal, since a real one's defects can outnumber so few carriers.", "Each mass is that of one parabolic band with as many electrons and the same conductivity or Seebeck coefficient. Those are of the electrons alone, and count the undoped crystal's own among them.", "The values without an axis are for grains of all orientations side by side. In so low a symmetry the axes are the conductivity's principal ones, which are found anew at each doping and temperature.", "While one sign of carrier conducts, the coefficient depends on how the relaxation time changes with energy, and not on its length. The second set of values has scattering in proportion to the density of states, which in doped crystals missed measurements by more, nearly always falling short, and sometimes had the wrong sign.", "Doping only moves the Fermi level in the static crystal's bands, which is crude at 10²¹ per cm³. Phonon drag and polarons are left out, and whether the crystal can be so doped or so heated isn't calculated.", "The remaining notes are on the crystal's structure and ground state.", "The ground state's two gaps alone don't show whether spin–orbit coupling has inverted the bands.", "With spin–orbit coupling a gap in r²SCAN+rVV10 is usually too narrow, unless the bands are inverted, so it needn't be nearer the real one than the gap without."], "caution": "The crystal's structure or ground state is in some doubt; see the notes after the results.", "values": {"net_doping_per_cm3": [1e+18, 1e+19, 1e+20, 1e+21], "seebeck_coefficient_microvolt_per_K": {"300 K": [-343, -187, -125, -47], "600 K": [-473, -360, -212, -91], "900 K": [-9, -368, -275, -125]}, "seebeck_coefficient_with_scattering_by_density_of_states_microvolt_per_K": {"300 K": [-243, -76, -24, -18], "600 K": [-253, -189, -67, -39], "900 K": [139, -145, -122, -59]}, "seebeck_coefficient_by_axis_microvolt_per_K": {"best conducting": {"300 K": [-373, -207, -110, -31], "600 K": [-516, -349, -188, -65], "900 K": [117, -396, -244, -138]}, "second": {"300 K": [-306, -149, -136, -56], "600 K": [-418, -348, -226, -103], "900 K": [-49, -331, -291, -97]}, "third": {"300 K": [-361, -213, -158, -57], "600 K": [-462, -412, -251, -107], "900 K": [-168, -372, -312, -143]}}, "conductivity_over_relaxation_time_1e18_per_ohm_m_s": {"300 K": [0.1, 0.92, 7.5, 61], "600 K": [0.088, 0.78, 7.2, 60], "900 K": [0.43, 0.8, 6.7, 58]}, "conductivity_over_relaxation_time_by_axis_1e18_per_ohm_m_s": {"best conducting": {"300 K": [0.14, 1.4, 12, 70], "600 K": [0.13, 1.2, 11, 66], "900 K": [0.54, 1.0, 8.9, 62]}, "second": {"300 K": [0.13, 0.98, 5.9, 63], "600 K": [0.088, 0.74, 6.4, 63], "900 K": [0.42, 0.8, 6.4, 60]}, "third": {"300 K": [0.04, 0.36, 4.0, 50], "600 K": [0.048, 0.42, 4.5, 51], "900 K": [0.32, 0.56, 4.8, 51]}}, "undoped_seebeck_coefficient_microvolt_per_K": {"300 K": 179, "600 K": 100, "900 K": 81}, "undoped_seebeck_coefficient_with_scattering_by_density_of_states_microvolt_per_K": {"300 K": 394, "600 K": 247, "900 K": 174}, "undoped_seebeck_coefficient_by_axis_microvolt_per_K": {"best conducting": {"300 K": 297, "600 K": 238, "900 K": 197}, "second": {"300 K": null, "600 K": 62, "900 K": 114}, "third": {"300 K": null, "600 K": -105, "900 K": -187}}, "undoped_conductivity_over_relaxation_time_1e18_per_ohm_m_s": {"300 K": 0.00018, "600 K": 0.041, "900 K": 0.44}, "undoped_conductivity_over_relaxation_time_by_axis_1e18_per_ohm_m_s": {"best conducting": {"300 K": 0.00027, "600 K": 0.056, "900 K": 0.58}, "second": {"300 K": 0.00015, "600 K": 0.039, "900 K": 0.43}, "third": {"300 K": 0.00011, "600 K": 0.03, "900 K": 0.3}}, "undoped_carriers_of_each_sign_per_cm3": {"300 K": 640000000000000.0, "600 K": 2e+17, "900 K": 2.5e+18}, "fermi_level_above_the_conduction_band_bottom_eV": {"300 K": [-0.03, 0.04, 0.16, 0.35], "600 K": [-0.15, -0.03, 0.12, 0.34], "900 K": [-0.23, -0.13, 0.06, 0.32]}, "conductivity_mass_in_electron_masses": {"300 K": [0.27, 0.31, 0.38, 0.46], "600 K": [0.35, 0.36, 0.39, 0.47], "900 K": [0.4, 0.41, 0.42, 0.49]}, "seebeck_mass_in_electron_masses": {"300 K": [0.31, 0.4, 1.0, 1.6], "600 K": [0.76, 0.82, 1.1, 1.6], "900 K": [null, 1.2, 1.3, 1.6]}, "highest_power_factor_over_relaxation_time_1e10_W_per_m_K2_s": {"300 K": 16, "600 K": 50, "900 K": 90}, "doping_at_that_power_factor_per_cm3": {"300 K": 3e+20, "600 K": 7e+20, "900 K": 9e+20}, "seebeck_coefficient_at_that_power_factor_microvolt_per_K": {"300 K": -87, "600 K": -109, "900 K": -132}, "with_a_coefficient_of_at_least_100_microvolt_per_K": {"highest_power_factor_over_relaxation_time_1e10_W_per_m_K2_s": {"300 K": 15}, "doping_at_that_power_factor_per_cm3": {"300 K": 2e+20}, "seebeck_coefficient_at_that_power_factor_microvolt_per_K": {"300 K": -101}}, "gap_of_these_bands_eV": 0.43}, "structure": {"cell": {"a": 11.079, "b": 3.993, "c": 7.98, "beta": 106.28}, "sites": [["As", "4i", 0.1272, 0, 0.3415], ["Te", "4i", 0.373, 0, 0.9167], ["Se", "4i", 0.3496, 0, 0.4028]], "relaxed_in": "r²SCAN+rVV10", "starting_structure": "a calculated one from the Alexandria database"}, "ground_state": {"method": "r²SCAN+rVV10", "program": "dft", "energy_above_hull_meV_per_atom": 38, "magnetic_order": "none"}, "notes_on_the_results": {"notes": ["The bands are r²SCAN's, corrected by a fit to HSE06's own levels at 44 k-points. Near the edges the fit misses a point that is left out of it by about 5 meV, on average.", "The bands have a gap of 0.43 eV, against a gap of 0.18 eV in r²SCAN with spin–orbit coupling.", "Within 0.3 eV of their bottom, the conduction bands have minima at the zone-boundary point k = (1, 0, −0.5) (one valley), at a point near k = (0.58, 0, −0.6) (2 valleys, 0.20 eV higher) and at a point near k = (0.01, 0.49, −0.5) (2 valleys, 0.24 eV higher). Here k is in the reciprocal axes of the conventional cell. Valleys with a barrier of under 15 meV between them count as one. Where two bands cross, the interpolation can make the crossing look like a valley.", "The sums count the calculated bands' states within 1.2 eV of the band edges, with BoltzTraP2's limit on the Fermi function's argument (fd._FD_XMAX) set to 60. For the second set, our script finds the mean squared velocity at each energy in bins of 0.005 meV, on up to eight randomly shifted k-meshes.", "BoltzTraP2 interpolated the bands from 620 k-points that symmetry leaves distinct, and misses further points near the edges by about 3 meV. As a check, the sums were repeated with those further points in the interpolation, with other random shifts. That changes the given tables of Seebeck coefficients and conductivities by 10% or less, with a coefficient's size taken as at least 86 μV/K and at most 500. Any that it changes by over 10%, or doesn't give, is null, as is an axis's coefficient wherever its conductivity is. So is any mass or power factor that rests on one, or itself changes by over 10%, or whose best doping isn't settled. A Seebeck mass is also null where the coefficient is under 10 μV/K in size.", "The undoped crystal's own electrons and holes change the coefficient by 10 μV/K or more up to 10¹⁸ per cm³ at 600 K and up to 10¹⁹ at 900 K, and the second set's often at heavier doping and lower temperature too. Those values hang on the gap, and on giving electrons and holes the same relaxation time.", "The highest power factor is sought among the dopings of 10¹⁷ to 10²¹ per cm³ that give the coefficient the carriers' own sign, and leave the Fermi level within 0.5 eV of the gap. At 300 K its coefficient is under 100 μV/K in size, so the carriers' own conduction of heat would leave a poor thermoelectric.", "The remaining notes are on the crystal's structure and ground state.", "In r²SCAN+rVV10, a gap as narrow as this crystal's is often half the real one, or less."]}, "run_times": {"this_property": ["r²SCAN single point, 2 runs (6 atoms): 4 s (60 k-points) and 37 s (240 k-points) on 4 vCPUs.", "r²SCAN single point with band energies, 3 runs (6 atoms, 144 k-points): from 5 s (bands at 33 k-points) to 17 s (bands at 20 k-points) on 4 vCPUs, summing to 36 s.", "r²SCAN+SOC single point with band energies, 9 runs (6 atoms, 120 k-points): from 8 s (bands at 4 k-points) to 30 s (bands at 145 k-points) on 16 vCPUs (AMD EPYC), summing to 2.5 min.", "Gaussian-process model of a hybrid's correction to the bands, 3 runs: 1 to 2 s each on 4 vCPUs (AMD EPYC), summing to 5 s.", "HSE06+SOC single point with band energies, 2 runs (6 atoms, 30 k-points, light settings): 94 s (bands at 14 k-points) and 1.7 min (bands at 18 k-points) on 16 vCPUs (AMD EPYC).", "BoltzTraP2, band interpolation and Boltzmann transport, 2 runs (6 atoms, 5 bands): 66 s (620 irreducible k-points) and 67 s (652 irreducible k-points) on 4 vCPUs (Intel Xeon).", "BoltzTraP2, band interpolation and search for valleys (6 atoms, 5 bands, 620 irreducible k-points): 30 s on 4 vCPUs (AMD EPYC).", "Together these used 1.8 vCPU-hours."]}}